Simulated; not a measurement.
{"formula": "C3H7N2NaO5", "space_group": "P2_12_12_1", "property": "refractive index and optical absorption", "method": {"name": "r²SCAN+rVV10 by independent particles, moved to HSE06's gap, without excitons, local fields, phonons or spin–orbit coupling", "program": "dft", "known_error": "In our tests on 54 crystals with direct gaps over 1.2 eV, it missed the refractive index measured below the gap by 3% on average, while Abbe numbers were about a quarter too high, and absorption near the edge was often only half the measured."}, "notes": ["The nitrate ion also absorbs light near 4.1 eV, by an excitation within the ion, which a band gap leaves out (in water at 303 nm: Holliman et al., 2017, Sci. Rep. 7, 11105).", "The remaining notes are on the crystal's structure and ground state.", "The gap in r²SCAN+rVV10 is typically 20 to 30% too narrow, by our tests."], "structure": {"cell": {"a": 5.304, "b": 8.932, "c": 13.445}, "sites": [["Na", "4a", 0.2457, 0.0435, 0.2626], ["C", "4a", 0.1361, 0.9457, 0.0097], ["C", "4a", 0.1494, 0.4551, 0.5022], ["C", "4a", 0.2291, 0.6158, 0.5216], ["O", "4a", 0.0366, 0.7754, 0.2653], ["O", "4a", 0.0541, 0.2179, 0.7579], ["O", "4a", 0.2248, 0.9767, 0.094], ["O", "4a", 0.2354, 0.0888, 0.4343], ["O", "4a", 0.2519, 0.428, 0.7354], ["N", "4a", 0.2258, 0.6012, 0.9108], ["N", "4a", 0.2431, 0.7107, 0.253], ["H", "4a", 0.0337, 0.5729, 0.9109], ["H", "4a", 0.069, 0.3808, 0.0353], ["H", "4a", 0.1334, 0.6595, 0.5871], ["H", "4a", 0.1828, 0.6862, 0.4577], ["H", "4a", 0.2098, 0.3844, 0.5637], ["H", "4a", 0.1958, 0.4453, 0.3482], ["H", "4a", 0.2413, 0.7162, 0.906]], "relaxed_in": "r²SCAN+rVV10", "starting_structure": "a measured one from the Crystallography Open Database"}, "values": {"refractive_index_at_long_wavelengths": 1.58, "electronic_permittivity": 2.49, "refractive_index_at_589_nm": 1.59, "refractive_index_at_589_nm_by_polarisation": {"along a": 1.63, "along b": 1.6, "along c": 1.55}, "birefringence_at_long_wavelengths": 0.078, "birefringence_at_589_nm": 0.084, "abbe_number": 53, "onset_of_direct_absorption_at_1_per_μm_eV": 5.85, "onset_above_band_gap_eV": 0.45, "onset_of_direct_absorption_at_10_per_μm_eV": 6.73, "direct_absorption_at_589_nm_per_μm": 0, "efficiency_of_an_ideal_solar_cell_0.5_μm_thick_by_direct_absorption_percent": 0.0}, "ground_state": {"method": "r²SCAN+rVV10", "program": "dft", "energy_above_hull_meV_per_atom": 318, "magnetic_order": "none"}, "notes_on_the_results": {"notes": ["Every transition is moved up by 1.52 eV, which makes the least direct gap 5.40 eV, as in HSE06. That is also its band gap.", "The transition across r²SCAN+rVV10's least direct gap, at Γ, is forbidden or nearly so: its Kane energy 2|p|²/m is under 0.01 eV. The first transition at that point whose mean Kane energy is 1 eV or more lies 1.62 eV higher.", "Direct absorption that is under 1 per μm, but can still matter in a thick piece, begins at the least direct gap of 5.40 eV.", "The polarisations' onsets lie close together: their spread, from where one reaches 1 per μm to where all do, is 0.02 eV.", "Up to 12 eV, the mean ε₂, smoothed by 0.1 eV, has peaks of 5.5 at 7.3 eV, 1.9 at 8.1 eV and 1.3 at 10.5 eV.", "The onsets share the error of HSE06's gap. In our tests on crystals other than halides to which it gave 4 to 6 eV, HSE06 missed 14 measured band gaps by 0.4 eV on average, nearly always too narrow, and 28 edges of absorption by as much, either way."]}, "run_times": {"this_property": ["HSE06 single point with band energies (72 atoms, 18 k-points, bands at 6 k-points): 47 s on 32 vCPUs (AMD EPYC).", "r²SCAN+rVV10 single point with independent-particle optics (72 atoms, 36 k-points, 18-point k-mesh for the optics, 298 bands, k·p interpolation between the k-points): 56 s on 16 vCPUs (AMD EPYC).", "r²SCAN+rVV10 single point with independent-particle optics (72 atoms, 36 k-points, 1 k-point for the optics, 105 empty bands): 59 s on 16 vCPUs (AMD EPYC).", "Together these used 56 vCPU-minutes."]}}